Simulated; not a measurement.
{"formula": "Al0.733Mn0.267Sb", "space_group": "F-43m", "property": "random alloy", "of": {"alloy": "Al1-xMnxSb", "x": 0.267}, "method": {"name": "r²SCAN+rVV10 on a special quasirandom cell of 60 atoms, at 0 K and without the entropy of mixing", "program": "The DFT code, and icet 4.0 for the arrangement", "known_error": "We have no test on such alloys, and in our tests on eight alloys of two metals, the mixing energy missed the measured or fitted one by 17 meV per atom on average, and by 48 in Cu–Au."}, "notes": ["The cell's spins were started in the ferromagnetic order that was found for MnSb. No other start was tried, so a lower state may exist, and a real alloy's spins may be disordered. The mixing energy is taken from each end member's own lowest state, which for AlSb has no moments.", "In our tests on metals, r²SCAN made strong magnets' moments 14% too large on average, and gave moments to many that have no magnetic order, which can also shift a mixing energy.", "Without a U, r²SCAN's gap in a compound with moments on an open d shell can be several times too narrow, or missing.", "The distances are means over each shared site's 4 nearest atoms."], "values": {"mixing_energy_meV_per_atom": 22.5, "interaction_parameter_eV_per_shared_site": 0.231, "formation_energy_eV_per_atom": -0.116, "net_spin_moment_μB_per_atom": 0.53, "mean_sizes_of_spin_moments_in_atomic_spheres_μB": {"Mn": 4.09, "Sb": 0.07}, "density_g_per_cm3": 4.43, "volume_Å3_per_atom": 29.27, "volume_above_vegards_law_percent": 0.1, "mean_nearest_neighbour_distances_Å": {"Al–Sb": 2.67, "Mn–Sb": 2.68}}, "structure": {"cell": {"a": 6.164}, "sites": [[{"Al": 0.733, "Mn": 0.267}, "4a", 0, 0, 0], ["Sb", "4c", 0.25, 0.25, 0.25]], "relaxed_in": "r²SCAN+rVV10", "starting_structure": "one between the relaxed AlSb and MnSb, both begun in the structure of AlSb, which is a measured one from the Crystallography Open Database"}, "ground_state": {"method": "r²SCAN+rVV10", "program": "dft", "energy_above_hull_meV_per_atom": 122}, "notes_on_the_results": {"notes": ["The cell has no gap in r²SCAN+rVV10, so HSE06 wasn't run.", "Among measured and predicted phases the hull is of AlSb (F-43m) and MnSb (P6_3/mmc), and lies 99 meV per atom below the end members in this structure, from which the mixing energy is taken.", "The mixing energy takes the end members on the cell's own k-points, and would be 22.4 meV per atom with them on their usual meshes. In our tests on small cells of metals, the k-points left errors of up to 4 meV per atom in the mixing energy.", "Of its spins, 1 of the 1 on Sb ended against the net moment, and none had turned over.", "The structure is the supercell's average, in AlSb's symmetry, and the atoms lie up to 0.16 Å from its sites. A learned potential took the relaxation's first steps, and DFT finished it.", "The formation energy is relative to fcc Al, antiferromagnetic δ-Mn (lower in r²SCAN+rVV10 than its usual form) and rhombohedral Sb."]}, "run_times": {"this_property": ["r²SCAN+rVV10 single point, 3 runs (2 atoms): from 3 s (6×6×6 k-mesh, spin-polarised) to 8 s (9×9×9 k-mesh) on 4 vCPUs, summing to 14 s.", "r²SCAN+rVV10 relaxation (2 atoms, 6×6×6 k-mesh, 4 steps): 6 s on 4 vCPUs (Intel Xeon 6975P-C).", "r²SCAN+rVV10 single point with band energies, 2 runs (2 atoms, 6×6×6 k-mesh): 4 s (bands at 46 k-points) and 4 s (bands at 19 k-points) on 4 vCPUs (Intel Xeon 6975P-C).", "r²SCAN+rVV10+SOC single point with band energies, 2 runs (2 atoms, 5×5×5 k-mesh): 4 s (bands at 9 k-points) and 9 s (with a search for the band edges over many further k-points) on 4 vCPUs (Intel Xeon).", "The learned potential PET-OMat, first guess at the structure, which DFT may not use (2 atoms): 8 s on 4 vCPUs (AMD EPYC).", "r²SCAN+rVV10 single point, 8 runs: from 6 s (2 atoms, 6×6×6 k-mesh, spin-polarised) to 44 s (2 atoms, 1,920 k-points, spin-polarised) on 4 vCPUs, summing to 2.4 min.", "r²SCAN+rVV10 single point, 3 runs (spin-polarised): from 8 s (8 atoms, 256 k-points, light settings) to 4.8 min (60 atoms, 4×4×4 k-mesh) on 16 vCPUs (AMD EPYC), summing to 5.1 min.", "r²SCAN+rVV10 relaxation, 3 runs (2 atoms, spin-polarised): from 7 s (9×9×9 k-mesh, 2 steps) to 13 s (12×12×12 k-mesh, 4 steps) on 4 vCPUs (AMD EPYC), summing to 29 s.", "r²SCAN+rVV10 relaxation, 7 runs (spin-polarised): from 7 s (4 atoms, 432 k-points, 2 steps) to 4.5 min (60 atoms, 3×3×3 k-mesh, 5 steps) on 16 vCPUs (AMD EPYC), summing to 5.7 min.", "r²SCAN+rVV10 single point with band energies, 3 runs (2 atoms, 15×15×15 k-mesh, spin-polarised): from 8 s (bands at 11 k-points) to 15 s (bands at 132 k-points) on 4 vCPUs (AMD EPYC), summing to 34 s.", "The learned potential PET-OMat, relaxations of the shaken end members, with the choice of their supercell (60 atoms): 26 s on 4 vCPUs (AMD EPYC).", "icet and the learned potential PET-OMat, search for a special quasirandom structure, and its relaxation to start DFT from (60 atoms): 49 s on 4 vCPUs (AMD EPYC).", "Together these used 3.2 vCPU-hours.", "Of these, the runs added for a random alloy's supercell (methods run: r²SCAN+rVV10, a learned potential) used 3.2 vCPU-hours.", "A calculation may also rest on runs that weren't added for it.", "Its runs, timed or not, include those on its pure end members."]}}